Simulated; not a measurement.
{"material": "amorphous Ga₈₇Zn₇Sn₆ oxide", "family": "amorphous oxide semiconductors", "design": {"base": "Ga", "second": "Sn", "second_percent": 6, "third": "Zn", "third_percent": 7, "fourth": null, "fourth_percent": 0}, "nominal_atomic_percent": {"Ga": 34.87, "O": 59.92, "Sn": 2.4, "Zn": 2.81}, "method": "One cell of this glass, which learned potentials quenched from the melt and DFT then relaxed. One cell's values scatter about the glass's. Springs kept the hot anions from pairing. So fast a quench leaves more disorder than a real glass has, and the composition may really crystallise or unmix. VASP then calculated the cells in r²SCAN+rVV10 at one k-point, without spin. A cell counts as relaxed if no force is over 0.15 eV/Å. A learned potential proposes how the ions follow a strain or a field, and directions in which it slides are pinned. That can leave one cell's modulus a fifth too high. The moduli are Voigt's averages, an upper bound. Neighbours are counted within 1.32 times the cation's usual distance to its three nearest anions, and their means are over the cations. The mean bond length averages each kind of bond's median. The formation energy is from the elements' crystals and molecules, whose runs had their own cutoff and k-meshes, with no correction. The electrons' responses are plain r²SCAN's. The spectrum is of independent electrons on a finer mesh, with the empty bands raised by HSE06's shift. Tauc's line is fitted where α is 30,000 to 200,000 per cm, and no gap is given where it ends well below the cells' lowest transitions. The index is at 633 nm, from ε∞ in a finite field, with that spectrum's dispersion.", "check_against_measurements": {"summary": "Against measurements on dense films and bulk glasses of oxides and oxynitrides, this method's mean error, and its root-mean-square error in a change, were: density 1% low and 5% (45 cases); Young's modulus 18% low and 21% (29 cases); index 1% high and 3% (34 cases); dielectric constant κ 3% low and 37% (76 cases); Tauc gap 13% low and 23% (31 cases, and 1 with no value). Over amorphous materials of all sorts, they were 1% high and 2% for 50 bond lengths, and 1% high and 13% for 53 coordination numbers. No formation energy or thermal conductivity was compared.", "properties": {"density": {"bar": "met", "least_change_taken_as_resolved": "12%"}, "Young's modulus": {"bar": "missed, with an error in a change of 21% (23% among films), against a bar of 11% and 64% for predicting no change", "least_change_taken_as_resolved": "26%"}, "refractive index": {"bar": "missed, with an error in a change of 4.1% among films, against a bar of 3.5% and 19% for predicting no change", "least_change_taken_as_resolved": "7%"}, "dielectric constant κ": {"bar": "missed, with an error in a change of 37% (45% among films), against a bar of 15% and 90% for predicting no change", "least_change_taken_as_resolved": "57%"}, "mean bond length": {"bar": "missed, with an error in a change of 2.7% among films, against a bar of 2% and 22% for predicting no change", "least_change_taken_as_resolved": "4%"}, "mean coordination number": {"bar": "missed, with an error in a change of 13% (15% among films), against a bar of 10% and 69% for predicting no change", "least_change_taken_as_resolved": "17%"}}}, "atoms_in_the_cell": {"Ga": 34, "O": 60, "Sn": 3, "Zn": 3}, "density_g_per_cm3": 5.385, "youngs_modulus_gpa": 124.075, "mean_coordination": 4.65, "mean_bond_length_angstrom": 1.91, "formation_energy_ev_per_atom": -1.951, "bulk_modulus_gpa": 108.573, "shear_modulus_gpa": 47.374, "failures": [], "structure_from_the_learned_potential": {"cubic_cell_side_angstrom": 10.648, "positions_angstrom": {"Ga": [[4.455, 7.146, 10.005], [4.744, 8.497, 1.893], [8.992, 0.534, 3.509], [9.452, 6.647, 0.127], [9.666, 3.311, 1.802], [0.743, 9.51, 3.202], [4.074, 3.858, 10.057], [6.85, 1.879, 5.424], [0.112, 5.267, 7.213], [4.533, 2.316, 4.052], [1.299, 5.406, 1.347], [3.15, 0.351, 1.135], [6.228, 0.326, 2.381], [8.933, 4.074, 9.767], [4.904, 10.397, 6.612], [7.476, 5.368, 2.725], [5.517, 5.04, 5.264], [4.264, 5.479, 2.109], [0.74, 1.017, 0.45], [8.112, 9.926, 6.377], [7.373, 8.978, 9.428], [3.048, 1.145, 8.464], [3.519, 5.643, 7.508], [6.889, 7.478, 5.578], [1.276, 2.325, 3.311], [6.284, 1.532, 9.048], [10.249, 7.46, 5.564], [8.875, 2.222, 7.513], [10.313, 9.953, 8.597], [8.268, 8.432, 1.922], [2.596, 3.336, 6.095], [1.593, 8.437, 0.285], [6.453, 2.93, 1.315], [9.542, 3.873, 4.847]], "O": [[9.989, 5.526, 5.523], [7.525, 1.385, 1.501], [2.842, 2.936, 4.275], [10.094, 10.584, 10.362], [10.358, 2.536, 0.055], [3.916, 8.636, 3.529], [0.628, 9.571, 6.799], [4.825, 5.327, 9.151], [5.936, 4.526, 2.08], [4.757, 10.296, 1.365], [9.405, 0.233, 5.317], [7.25, 0.724, 3.983], [3.157, 4.64, 0.805], [10.305, 1.1, 7.786], [3.407, 8.376, 0.298], [4.219, 4.262, 6.504], [3.044, 7.112, 6.182], [9.534, 9.533, 2.78], [0.392, 2.754, 5.093], [2.491, 6.394, 2.399], [1.837, 4.679, 7.133], [3.357, 9.85, 7.446], [8.328, 3.053, 5.969], [2.995, 6.938, 8.728], [7.914, 2.552, 9.072], [2.348, 0.497, 10.058], [5.981, 7.843, 9.145], [10.131, 1.661, 2.624], [5.479, 2.687, 10.356], [8.585, 6.594, 1.917], [5.026, 1.008, 5.285], [2.052, 1.74, 1.668], [8.176, 3.892, 0.817], [1.337, 0.365, 4.126], [2.768, 2.99, 9.114], [6.646, 9.101, 2.391], [10.023, 3.852, 8.154], [0.622, 4.053, 2.464], [8.623, 3.99, 3.297], [0.443, 7.191, 0.967], [5.181, 6.843, 1.166], [5.966, 3.349, 4.682], [7.356, 0.958, 7.014], [8.373, 5.822, 9.393], [0.999, 8.805, 9.236], [0.331, 7.089, 7.245], [4.855, 1.114, 8.028], [8.65, 9.27, 8.064], [5.109, 1.905, 2.398], [6.947, 0.041, 9.863], [0.912, 7.986, 4.304], [8.55, 8.346, 0.069], [0.035, 5.056, 10.489], [1.554, 9.832, 1.565], [8.593, 8.218, 5.477], [2.262, 1.654, 6.819], [4.195, 5.584, 4.031], [6.789, 6.215, 4.23], [6.156, 6.175, 6.677], [6.316, 9.194, 6.193]], "Sn": [[0.62, 0.778, 5.972], [2.867, 7.136, 4.198], [2.052, 8.318, 7.568]], "Zn": [[6.654, 6.063, 8.559], [8.545, 0.971, 10.599], [0.981, 3.53, 9.482]]}}, "structure_relaxed_by_dft": {"cubic_cell_side_angstrom": 10.619, "positions_angstrom": {"Ga": [[4.467, 7.104, 9.988], [4.633, 8.52, 1.844], [8.947, 0.541, 3.524], [9.426, 6.632, 0.126], [9.672, 3.28, 1.75], [0.709, 9.483, 3.23], [4.029, 3.872, 9.966], [6.793, 1.882, 5.415], [0.128, 5.231, 7.188], [4.466, 2.302, 4.027], [1.295, 5.37, 1.337], [3.672, 1.054, 1.043], [6.247, 0.24, 2.373], [8.855, 4.123, 9.696], [4.849, 10.359, 6.572], [7.444, 5.304, 2.671], [5.518, 5.003, 5.223], [4.241, 5.477, 2.096], [0.883, 0.821, 0.604], [8.067, 9.887, 6.372], [7.364, 8.967, 9.432], [3.045, 1.108, 8.438], [3.574, 5.657, 7.43], [6.821, 7.481, 5.487], [1.256, 2.328, 3.346], [6.293, 1.501, 8.958], [10.204, 7.447, 5.586], [8.835, 2.238, 7.48], [10.283, 9.915, 8.582], [8.222, 8.368, 1.969], [2.625, 3.311, 6.127], [1.605, 8.471, 0.315], [6.446, 2.901, 1.249], [9.488, 3.873, 4.814]], "O": [[9.932, 5.52, 5.519], [7.498, 1.367, 1.515], [2.81, 2.973, 4.293], [10.122, 10.496, 10.346], [10.386, 2.369, 0.135], [3.851, 8.665, 3.511], [0.599, 9.516, 6.757], [4.889, 5.298, 9.138], [5.885, 4.468, 2.036], [4.837, 10.288, 1.255], [9.335, 0.271, 5.341], [7.186, 0.727, 3.976], [3.123, 4.622, 0.777], [10.256, 1.1, 7.79], [3.403, 8.299, 0.322], [4.276, 4.201, 6.511], [3.07, 7.136, 6.155], [9.451, 9.479, 2.852], [0.348, 2.741, 5.117], [2.474, 6.378, 2.396], [1.87, 4.734, 7.013], [3.322, 9.829, 7.453], [8.247, 3.082, 5.951], [3.022, 6.896, 8.695], [7.812, 2.651, 8.996], [2.556, 0.608, 10.148], [5.955, 7.859, 9.109], [10.115, 1.64, 2.646], [5.285, 2.506, 10.378], [8.585, 6.532, 1.91], [4.966, 1.009, 5.252], [2.125, 1.764, 1.759], [8.116, 3.842, 0.774], [1.324, 0.36, 4.159], [2.723, 3.021, 9.005], [6.598, 8.995, 2.49], [10.015, 3.811, 8.134], [0.617, 4.049, 2.496], [8.582, 3.924, 3.247], [0.496, 7.105, 0.845], [5.203, 6.83, 1.187], [5.935, 3.32, 4.577], [7.311, 0.962, 7.021], [8.363, 5.871, 9.305], [1.098, 8.872, 9.212], [0.323, 7.063, 7.278], [4.841, 1.124, 7.961], [8.626, 9.212, 8.043], [4.963, 1.882, 2.32], [7.021, 0.088, 9.836], [0.894, 7.937, 4.308], [8.513, 8.325, 0.113], [10.534, 4.919, 10.531], [1.391, 9.802, 1.577], [8.543, 8.195, 5.465], [2.243, 1.624, 6.806], [4.187, 5.593, 4.026], [6.807, 6.141, 4.207], [6.048, 6.211, 6.628], [6.262, 9.182, 6.139]], "Sn": [[0.593, 0.775, 5.978], [2.848, 7.136, 4.181], [2.047, 8.278, 7.553]], "Zn": [[6.657, 6.107, 8.472], [8.634, 0.985, 0.001], [0.917, 3.361, 9.501]]}}, "run_times": ["melt and quench on the learned potential PET-MAD-S 1.6 (with VASP's single points, to correct its pressure), 6 runs (97 to 102 atoms): 1,795 to 9,008 s each on 16 vCPUs (AMD EPYC, Intel Xeon).", "r²SCAN+rVV10 relaxation in VASP, 6 runs (97 to 102 atoms): 881 to 4,654 s each on 16 vCPUs (AMD EPYC, Intel Xeon).", "r²SCAN response to a field in VASP, 4 runs (97 to 98 atoms): 1,165 to 3,365 s each on 16 vCPUs (AMD EPYC, Intel Xeon).", "r²SCAN+rVV10 force constants in VASP, 4 runs (97 to 98 atoms): 1,291 to 2,692 s each on 16 vCPUs (AMD EPYC).", "r²SCAN+rVV10 elastic constants in VASP, 6 runs (97 to 102 atoms): 2,093 to 2,603 s each on 16 vCPUs (AMD EPYC, Intel Xeon).", "HSE06 levels in VASP, 4 runs (97 to 98 atoms): 289 to 401 s each on 16 vCPUs (AMD EPYC).", "r²SCAN optical spectrum in VASP, 4 runs (97 to 98 atoms): 1,434 to 2,786 s each on 16 vCPUs (AMD EPYC, Intel Xeon)."]}